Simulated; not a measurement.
{"material": "amorphous SiO₂/largely crystalline HfO₂ with an oxide layer of 50% Pr and 50% W", "family": "dipole layers between amorphous silica and largely crystalline hafnia", "design": {"dopant": "Pr", "codopant": "W", "share": 50}, "added_cations_1e14_per_cm2": {"Pr": 3.63, "W": 3.63}, "method": "Learned potentials made this structure. NEP89 quenched the two films, and PET-MAD relaxed them, and then, with every mass set to 25 u, melted the middle of the stack at 5000 K, held it at 3200 K for 4.5 ps, cooled it to 1400 K in 9 ps and then to 100 K, and relaxed it. r²SCAN in our DFT code at 500 eV (PAW, Γ point, dipole correction) then relaxed it for up to 12 steps, towards 0.12 eV/Å. Atoms tagged 0 stayed where the potentials put them, and those tagged 2 moved as one body. The undoped stacks' and crystalline oxides' values were calculated beforehand in our DFT code, with the same PAW files. A threshold shift is the vacuum step of a blank, which is the same stack with a layer of HfO₂, less this stack's. The learned potential is poor for open 4f shells, so it melted La in place of Pr, and only the DFT relaxation tells the two apart. There Pr is trivalent, with its 4f electrons held in the core, so their levels are left out of the gap.", "check_against_measurements": "This method missed its check: for six elements, differences between mean shifts were 0.32 V off, where 0.25 was allowed and predicting no change gives 0.44. That supports a large change's direction, and not its size. The other quantities are unchecked. No measured shift was compared for Pr. No measured shift was compared for W.", "limits": "There is no silicon channel, gate metal or fixed charge, and the layer was put at the interface by hand. The potentials have no explicit long-range electrostatics. PET-MAD's energies favour large dipoles more than r²SCAN's do, so it probably exaggerates differences between layers. The slab's free faces can set its gap. The melt's height is fixed by an assumed volume for each oxide, which the added thickness mostly repeats.", "note": "This is one small glass. Its step scatters from glass to glass by 0.6 to 1.2 V, depending on the layer, so only the mean of many is a prediction. A state's shares are as our DFT code divides it among the atoms, and another division would give other shares.", "caution": "Some of these results are doubtful; see the notes after them.", "zero_of_the_shifts": "The blank only adds HfO₂ to HfO₂, which should shift nothing, yet its vacuum step lies 0.26 ± 0.05 V from that of the stack with no layer, for an unknown cause. So the zero of these shifts is unsure by about that much, and those from the blank were mostly more negative than the measured ones.", "threshold_shift_of_all_cells_V": {"mean": -0.408, "standard_error": 0.081, "cells": 127, "mean_from_the_stack_with_no_layer": -0.145}, "r2SCAN": {"vacuum_step_hafnia_less_silica_eV": -1.093, "slab_gap_eV": 3.276, "highest_filled_state_shares": {"O": 0.93, "Si": 0.0, "Hf": 0.0, "Pr": 0.05, "W": 0.0}, "lowest_empty_state_shares": {"O": 0.39, "Si": 0.0, "Hf": 0.05, "Pr": 0.06, "W": 0.49}, "threshold_shift_V": 0.066, "largest_force_left_eV_per_angstrom": 0.091, "dopants": {"Pr": {"effective_coordination_number": 4.67, "oxygen_bond_angstrom": 2.354, "share_of_its_oxygens_on_Si": 0.22, "share_of_its_oxygens_on_Hf": 0.28}, "W": {"effective_coordination_number": 4.25, "oxygen_bond_angstrom": 1.808, "share_of_its_oxygens_on_Si": 0.0, "share_of_its_oxygens_on_Hf": 0.44}}, "Si_O_Si_bridges": 47, "oxygens_on_one_Si": 2, "O_O_bonds": 0}, "structure_from_the_learned_potentials": {"cell_angstrom": [10.5, 10.5, 30.0], "elements": "O Si O Si O O O O O O Si O Si O O O O Si O Si O O O Si O O Si O O O O Si Si Si O O Si O Si O O O O O O O Si Si Si O Si O Si Si O Si O O O O Si O Si Si O O O O O O Si O O Hf O O O O O O O Hf O O Hf O O Hf Hf Hf Hf O O O O O Hf O O O O O Hf O Hf Hf Hf O Hf O Hf Hf O O O Hf O Hf Hf O O O O Hf O O O O O O Hf O O Hf O O Hf O O Hf Hf O O O O O O Pr O W O W O Pr O O O W O O O Pr O O O O O Pr O W", "tags": "10001100010110110101101110011001111100011100111000100111100001000000010011211212221112221112221121211221212112211211211221221222211222112112221111111111111111111111111111", "positions_angstrom": [[1.217, 3.072, 10.172], [8.499, 0.38, 6.352], [6.005, 5.307, 7.944], [9.253, 5.872, 6.887], [6.867, 2.217, 11.93], [6.832, 3.968, 9.999], [2.183, 1.842, 8.132], [8.112, 10.235, 7.795], [0.698, 2.908, 6.212], [6.177, 9.163, 9.445], [9.8, 2.844, 7.059], [9.464, 5.368, 10.153], [0.98, 1.809, 9.192], [5.594, 0.103, 7.325], [2.817, 3.548, 12.064], [8.974, 0.502, 11.547], [1.512, 9.627, 7.801], [6.409, 8.308, 10.836], [10.091, 1.973, 8.396], [9.048, 6.893, 9.78], [4.346, 3.805, 9.699], [7.318, 10.379, 5.34], [7.045, 1.078, 9.603], [3.88, 4.388, 11.15], [6.962, 9.049, 12.11], [7.854, 5.862, 6.054], [1.434, 7.113, 6.038], [0.35, 9.537, 12.296], [2.873, 8.314, 9.724], [1.994, 0.681, 5.772], [9.397, 4.352, 7.425], [0.461, 7.936, 11.923], [0.135, 0.439, 11.573], [1.291, 3.106, 11.792], [10.061, 7.11, 12.953], [4.905, 7.706, 11.227], [5.011, 2.874, 6.137], [5.503, 6.865, 5.836], [4.252, 7.87, 5.844], [7.552, 7.188, 10.352], [2.078, 7.673, 12.01], [0.803, 0.486, 10.104], [9.069, 6.907, 8.15], [4.816, 9.271, 5.128], [10.245, 7.807, 10.427], [3.248, 5.81, 10.795], [6.65, 3.799, 11.624], [2.5, 8.381, 8.193], [2.096, 2.129, 6.528], [8.59, 2.023, 6.329], [3.326, 7.411, 10.989], [5.71, 4.23, 5.556], [5.738, 3.947, 8.82], [9.316, 4.235, 11.237], [7.993, 4.568, 12.214], [7.931, 1.562, 10.86], [9.016, 2.779, 10.617], [1.685, 7.072, 7.657], [0.053, 6.23, 5.919], [9.991, 10.393, 6.046], [1.025, 9.971, 6.271], [5.244, 4.415, 12.086], [6.66, 10.376, 8.507], [6.28, 5.552, 6.343], [3.852, 8.416, 7.311], [5.303, 1.534, 5.255], [3.381, 3.003, 6.103], [5.571, 2.79, 7.681], [1.128, 8.597, 5.443], [0.816, 1.673, 12.397], [5.718, 0.02, 5.702], [2.946, 6.941, 5.352], [1.163, 2.662, 21.039], [8.006, 9.43, 19.603], [6.42, 9.297, 23.052], [8.315, 7.867, 20.836], [1.058, 7.885, 20.921], [6.417, 4.05, 23.053], [9.904, 5.015, 19.355], [8.17, 3.724, 24.864], [8.17, 8.975, 24.865], [4.668, 5.164, 23.346], [4.706, 0.234, 21.121], [1.185, 0.156, 21.213], [9.964, 1.454, 20.685], [9.918, 9.298, 23.048], [1.176, 1.282, 24.811], [8.168, 10.413, 23.338], [1.209, 3.963, 19.477], [2.956, 1.58, 20.766], [8.006, 4.138, 19.143], [9.922, 1.323, 22.857], [4.67, 1.282, 24.811], [2.916, 4.051, 23.054], [3.611, 5.172, 14.852], [8.166, 6.022, 17.688], [4.67, 10.412, 23.339], [6.062, 8.3, 19.779], [1.167, 3.722, 24.872], [0.05, 1.306, 16.361], [10.13, 7.702, 18.81], [6.419, 6.574, 22.862], [2.918, 7.828, 24.443], [8.171, 5.387, 21.189], [2.918, 2.575, 24.438], [4.629, 4.18, 19.452], [9.919, 2.577, 24.439], [3.008, 2.941, 19.209], [1.215, 9.383, 19.511], [1.164, 8.975, 24.866], [1.169, 5.162, 23.346], [9.93, 6.598, 20.656], [6.522, 0.301, 19.18], [2.921, 1.328, 22.851], [8.236, 2.691, 20.564], [2.748, 6.698, 20.747], [4.665, 3.722, 24.867], [6.563, 6.676, 20.798], [4.593, 9.636, 19.171], [9.922, 4.047, 23.052], [8.162, 1.285, 24.809], [2.75, 5.481, 19.12], [1.175, 6.534, 24.815], [1.168, 10.414, 23.338], [8.105, 0.244, 21.239], [2.923, 6.578, 22.859], [2.917, 9.302, 23.056], [9.918, 6.574, 22.862], [8.171, 6.534, 24.817], [1.185, 5.359, 21.181], [6.398, 1.644, 20.71], [6.417, 1.324, 22.853], [4.67, 8.971, 24.865], [6.42, 7.826, 24.443], [2.82, 0.228, 19.297], [10.394, 2.456, 18.881], [9.919, 7.83, 24.441], [4.606, 5.694, 21.108], [6.385, 5.362, 19.327], [6.417, 2.576, 24.436], [8.171, 5.164, 23.344], [4.669, 6.531, 24.821], [4.669, 4.751, 17.309], [4.715, 2.842, 21.05], [2.54, 7.977, 15.39], [9.868, 10.336, 19.44], [3.168, 8.175, 19.48], [8.408, 9.507, 13.86], [8.167, 8.99, 17.639], [10.19, 2.904, 16.847], [7.433, 0.418, 15.091], [9.06, 7.413, 17.147], [6.608, 5.114, 14.983], [2.31, 6.097, 16.689], [0.029, 6.618, 16.324], [5.091, 2.703, 15.357], [0.12, 4.181, 12.228], [1.651, 9.515, 15.708], [6.177, 2.899, 18.973], [4.803, 9.905, 17.313], [1.392, 9.382, 17.506], [9.007, 5.632, 14.368], [0.048, 9.38, 14.966], [10.0, 3.772, 15.271], [8.292, 7.595, 15.459], [1.167, 3.999, 17.322], [2.564, 0.347, 15.113], [6.27, 1.032, 16.728], [8.394, 3.141, 17.376], [5.065, 4.44, 15.564]]}, "structure_after_r2SCAN": {"cell_angstrom": [10.5, 10.5, 30.0], "elements": "O Si O Si O O O O O O Si O Si O O O O Si O Si O O O Si O O Si O O O O Si Si Si O O Si O Si O O O O O O O Si Si Si O Si O Si Si O Si O O O O Si O Si Si O O O O O O Si O O Hf O O O O O O O Hf O O Hf O O Hf Hf Hf Hf O O O O O Hf O O O O O Hf O Hf Hf Hf O Hf O Hf Hf O O O Hf O Hf Hf O O O O Hf O O O O O O Hf O O Hf O O Hf O O Hf Hf O O O O O O Pr O W O W O Pr O O O W O O O Pr O O O O O Pr O W", "tags": "10001100010110110101101110011001111100011100111000100111100001000000010011211212221112221112221121211221212112211211211221221222211222112112221111111111111111111111111111", "positions_angstrom": [[1.222, 3.078, 10.171], [8.499, 0.38, 6.352], [6.005, 5.307, 7.944], [9.253, 5.872, 6.887], [6.865, 2.235, 11.924], [6.837, 3.982, 9.995], [2.183, 1.842, 8.132], [8.112, 10.235, 7.795], [0.698, 2.908, 6.212], [6.178, 9.163, 9.438], [9.8, 2.844, 7.059], [9.468, 5.376, 10.166], [0.981, 1.817, 9.193], [5.594, 0.103, 7.325], [2.826, 3.57, 12.057], [8.988, 0.531, 11.566], [1.512, 9.627, 7.801], [6.425, 8.334, 10.844], [10.091, 1.973, 8.396], [9.05, 6.898, 9.784], [4.351, 3.811, 9.702], [7.318, 10.379, 5.34], [7.055, 1.078, 9.606], [3.897, 4.408, 11.152], [7.013, 9.099, 12.085], [7.854, 5.862, 6.054], [1.434, 7.113, 6.038], [0.347, 9.548, 12.283], [2.887, 8.317, 9.72], [1.994, 0.681, 5.772], [9.397, 4.352, 7.425], [0.459, 7.948, 11.909], [0.146, 0.456, 11.571], [1.303, 3.12, 11.792], [10.046, 7.144, 12.942], [4.917, 7.749, 11.251], [5.011, 2.874, 6.137], [5.503, 6.865, 5.836], [4.252, 7.87, 5.844], [7.558, 7.202, 10.354], [2.075, 7.681, 11.999], [0.806, 0.491, 10.1], [9.069, 6.907, 8.15], [4.816, 9.271, 5.128], [10.258, 7.814, 10.41], [3.284, 5.834, 10.791], [6.663, 3.82, 11.623], [2.5, 8.381, 8.193], [2.096, 2.129, 6.528], [8.59, 2.023, 6.329], [3.344, 7.435, 10.998], [5.71, 4.23, 5.556], [5.738, 3.947, 8.82], [9.32, 4.248, 11.255], [8.002, 4.587, 12.234], [7.933, 1.574, 10.865], [9.016, 2.796, 10.624], [1.685, 7.072, 7.657], [0.053, 6.23, 5.919], [9.991, 10.393, 6.046], [1.025, 9.971, 6.271], [5.259, 4.441, 12.086], [6.66, 10.376, 8.507], [6.28, 5.552, 6.343], [3.852, 8.416, 7.311], [5.303, 1.534, 5.255], [3.381, 3.003, 6.103], [5.571, 2.79, 7.681], [1.128, 8.597, 5.443], [0.843, 1.68, 12.393], [5.718, 0.02, 5.702], [2.946, 6.941, 5.352], [1.198, 2.909, 21.065], [8.044, 9.659, 19.604], [6.461, 9.568, 23.067], [8.372, 8.094, 20.814], [1.083, 8.122, 20.897], [6.458, 4.322, 23.068], [9.926, 5.2, 19.384], [8.211, 3.995, 24.879], [8.211, 9.247, 24.88], [4.709, 5.436, 23.362], [4.758, 0.5, 21.129], [1.242, 0.404, 21.222], [10.011, 1.67, 20.693], [9.96, 9.57, 23.063], [1.217, 1.553, 24.827], [8.209, 10.684, 23.354], [1.245, 4.192, 19.497], [2.996, 1.833, 20.78], [8.027, 4.36, 19.14], [9.963, 1.595, 22.872], [4.711, 1.553, 24.826], [2.957, 4.323, 23.069], [3.621, 5.238, 14.853], [8.212, 6.119, 17.627], [4.711, 10.683, 23.354], [6.107, 8.569, 19.832], [1.208, 3.993, 24.887], [0.173, 1.46, 16.427], [10.181, 7.81, 18.767], [6.46, 6.846, 22.877], [2.959, 8.099, 24.458], [8.206, 5.632, 21.212], [2.959, 2.846, 24.454], [4.678, 4.432, 19.485], [9.96, 2.849, 24.455], [3.055, 3.208, 19.245], [1.296, 9.622, 19.51], [1.205, 9.246, 24.881], [1.21, 5.434, 23.361], [9.971, 6.81, 20.655], [6.591, 0.558, 19.173], [2.962, 1.6, 22.866], [8.285, 2.922, 20.57], [2.782, 6.944, 20.752], [4.706, 3.993, 24.882], [6.607, 6.927, 20.814], [4.654, 9.897, 19.177], [9.963, 4.318, 23.068], [8.203, 1.556, 24.824], [2.756, 5.757, 19.1], [1.216, 6.806, 24.83], [1.209, 10.686, 23.353], [8.147, 0.477, 21.249], [2.964, 6.849, 22.874], [2.958, 9.574, 23.072], [9.959, 6.845, 22.877], [8.212, 6.805, 24.832], [1.228, 5.601, 21.195], [6.448, 1.892, 20.723], [6.458, 1.596, 22.868], [4.711, 9.243, 24.88], [6.461, 8.097, 24.459], [2.866, 0.491, 19.297], [10.465, 2.647, 18.912], [9.96, 8.102, 24.456], [4.641, 5.944, 21.12], [6.431, 5.617, 19.346], [6.458, 2.848, 24.452], [8.212, 5.435, 23.359], [4.71, 6.803, 24.836], [4.711, 5.039, 17.318], [4.769, 3.107, 21.074], [2.598, 8.102, 15.355], [9.924, 10.53, 19.448], [3.244, 8.452, 19.562], [8.474, 9.563, 13.848], [8.204, 9.098, 17.67], [10.241, 3.046, 16.886], [7.588, 0.558, 15.076], [9.116, 7.535, 17.141], [6.62, 5.309, 14.963], [2.341, 6.218, 16.673], [0.064, 6.736, 16.284], [5.205, 2.867, 15.515], [0.132, 4.19, 12.23], [1.724, 9.641, 15.698], [6.207, 3.148, 18.99], [4.886, 10.118, 17.323], [1.492, 9.491, 17.51], [8.975, 5.726, 14.39], [0.12, 9.544, 14.948], [9.967, 3.882, 15.307], [8.346, 7.74, 15.441], [1.198, 4.175, 17.329], [2.642, 0.462, 15.094], [6.417, 1.202, 16.738], [8.438, 3.223, 17.446], [5.107, 4.616, 15.601]]}, "notes_on_the_results": {"known_limit": "Where our DFT code holds a lanthanide's 4f shell in the core, it uses pslibrary's PAW files with an added f projector. That projector was set by agreement with VASP, so a repeat in VASP isn't wholly independent. "}, "run_times": ["melt and quench of 2 cells with the learned potential PET-MAD, 64 runs (170 atoms): 2,576 to 5,684 s each on 4 vCPUs (AMD EPYC, Intel Xeon).", "r²SCAN relaxation in our DFT code, 128 runs (170 atoms): 158 to 1,750 s each on 16 vCPUs (AMD EPYC, Intel Xeon).", "HSE06 single point in our DFT code, 4 runs (170 atoms): 580 to 999 s each on 16 vCPUs (AMD EPYC, Intel Xeon)."]}